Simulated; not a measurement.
{"what": "the Ru 3d XPS line, atom by atom", "series": ["the Ru 3d line in this stack, by the atom's bonds and depth, with typical atoms of the commonest and the most unlike bondings", "the Ru 3d line of Ru in each bonding at an interface, from that of the Ru electrode there, by the stack"], "stack": "amorphous HfO₂ between Ru(0001) electrodes", "model": "The clean cell has 204 atoms and an area of 95 Å², with sides of 9.8 and 9.8 Å. It repeats the electrode and the oxide with no vacuum, so it's a shorted capacitor with two interfaces, whose outer planes of metal are 19.0 Å apart. The electrode is 5 atomic planes of hcp Ru(0001). It has r²SCAN's lattice. The oxide has its exact formula, with no further oxygen for the electrode. So thin a glass lies partly in layers along the electrodes. The learned potential PET-MAD melted the oxide and cooled it over 19 ps to its bulk's density, with springs that kept the electrode whole and the layers from mixing. r²SCAN took the lowest of 2 such stacks, tried 14 local disturbances on it (none of the last round lowered it by over 0.06 eV), and relaxed its atoms and period. It is one model, and a real interface has many structures. A barrier comes from a straight line through the oxide's inner potentials, extended towards the metal, though in a glass they can bend. ", "method": "XPS binding energies by ΔSCF in VASP 6.6.1, with plane waves to 420 eV and PAW potentials, in the meta-GGA r²SCAN, the meta-GGA LAK and the GGA PBEsol, each self-consistent. A binding energy is the total energy with one core electron taken from one atom, less the ground state's, with the atoms held. The valence electrons relax about the hole. The hole is spherical and has no spin, and the other core electrons are frozen, so there are no multiplets, spin–orbit splittings, satellites or widths. The structures were relaxed beforehand in our DFT code's r²SCAN. The runs have the one k-point (¼, ¼, 0), 0.2 eV of Gaussian smearing and no spin. The electron goes to the Fermi level, so the cell stays neutral. The hole's periodic images are removed by this study's own model of a Gaussian charge between grounded plates, with the oxide's calculated optical permittivity. The metal's electrons screen the hole, partly on its own atom, whose gain is counted in the bands within about 1 eV of the Fermi level. Holes are made only in the metal and within about 5.5 Å of it, since in so small a cell a further one and its images can pull the oxide's conduction band down to the Fermi level. The PAW files are Hf_sv_GW, O and Ru_sv. Where mixing didn't settle, a run went on by direct minimisation, and any error from FEXCP is that first try's.", "known_errors": "Against measurements, this study's HSE06 values (r²SCAN's at metals) were off on average by 0.32 eV (28.4%) in 55 shifts of atoms at interfaces or defects (with the right sign in 50 of the 51 of 0.3 eV or more), 0.33 eV (12.1%) in 16 shifts between layers (with the right sign in 16 of the 16 of 0.3 eV or more) and 0.42 eV (42% of a typical shift of 1 eV) in 38 lines counted from another element's or from a metal's Fermi level. Our marks are 25% with nine right signs in ten for each of the first two groups, and 0.5 eV for the third. By those, the first misses. Without GeO₂'s values, whose miss led us to change Ge's PAW file, the first group was 0.29 eV (26.6%) off, and the first misses. 49 more measured values have no calculated one. A measured peak's assignment to a bonding is itself often inferred, and some were measured on another shell, as Ga's and Ge's 3d. As a test of the frozen core, HSE06's shifts between gas molecules were set against all-electron ΔSCF in PySCF: Ru 3d was, in one shift, 0.19 eV (3%) too large. The oxide's binding energies include this model's interface dipole, and are probably too high: against 18 measurements, such stacks' barriers for electrons in our DFT code's HSE06 were 0.8 eV off on average (25%) with oxidised interfaces and 1.3 eV (42%) with stoichiometric ones, mostly too low. In r²SCAN, in two stacks on Ru, a 4 × 4 mesh of k-points lowered the metal's line by 0.12 to 0.13 eV, which can be most of a metal atom's shift, and six of the oxide's by up to 0.06 eV (6% of a shift of 1 eV). In four stacks, twice the area moved eight of the oxide's lines by −0.07 to +0.12 eV. It raised most those whose hole draws part of an electron into the oxide, as happens where the barrier is low. ", "conventions": "A shift is positive where the binding energy is higher, and counts from a layer's mean line in the clean stack: Ru 3d from that of the electrode. A mean line is that of the layer's regular inner atoms, with their mean initial state and the mean screening of up to three of them. In the oxide they are those 3 to 5.5 Å from the metal, which screens them more than it would a thick film, and so unevenly that this zero is uncertain by a few tenths of an eV. A shift's initial-state part is that of the core's Kohn–Sham level in the ground state, and its final-state part is the rest, which comes from how the hole is screened. Each binding energy is calculated as a difference from the same line in a gas. A shift uses no measured value. Bader charges are our DFT code's, in r²SCAN, without the hole. Atoms keep their numbers in the clean stack. A depth counts from the plane that divides two layers, which an interface's own atoms can lie on either side of.", "mean_lines": [{"line": "Ru 3d", "layer": "electrode", "inner_atoms": 15, "of_which_a_hole_counts_in_the_mean": 1, "shift_eV": "the zero", "Ru 3d binding energy from the Fermi level, less that of gaseous RuO₄ from the vacuum, eV": {"r²SCAN": -15.14, "LAK": -15.24, "PBEsol": -14.58}, "standard_deviation_of_their_initial_state_shifts_in_PBEsol_eV": 0.02}], "atoms_with_a_hole": [{"atom": "Ru66", "place": "in the electrode's outer plane at interface 1", "bonds_angstrom": {"Ru52": 2.544, "Ru53": 2.566, "Ru49": 2.58, "Ru62": 2.639, "Ru69": 2.664, "Ru65": 2.688, "Hf103": 2.689, "Ru63": 2.737, "Ru67": 2.742, "Ru70": 2.754}, "bader_charge": -0.37, "Ru 3d shift, eV": {"r²SCAN": -0.51, "LAK": -0.52, "PBEsol": -0.49}, "parts_of_PBEsol's_shift_eV": {"initial_state": -0.45, "final_state": -0.04}, "Ru 3d binding energy from the Fermi level, less that of gaseous RuO₄ from the vacuum, eV": {"r²SCAN": -15.65, "LAK": -15.76, "PBEsol": -15.07}}, {"atom": "Ru70", "place": "in the electrode's outer plane at interface 1", "bonds_angstrom": {"O200": 2.423, "Ru53": 2.565, "Ru57": 2.571, "Ru56": 2.58, "Ru74": 2.619, "Ru69": 2.686, "Ru67": 2.691, "Ru71": 2.743, "Ru66": 2.754, "Ru73": 2.836}, "bader_charge": 0.01, "Ru 3d shift, eV": {"r²SCAN": -0.39, "LAK": -0.4, "PBEsol": -0.35}, "parts_of_PBEsol's_shift_eV": {"initial_state": -0.23, "final_state": -0.12}, "Ru 3d binding energy from the Fermi level, less that of gaseous RuO₄ from the vacuum, eV": {"r²SCAN": -15.52, "LAK": -15.64, "PBEsol": -14.93}}, {"atom": "Ru65", "place": "in the electrode's outer plane at interface 1", "bonds_angstrom": {"O114": 2.174, "Ru68": 2.617, "Ru48": 2.624, "Ru52": 2.626, "Ru51": 2.636, "Ru62": 2.685, "Ru66": 2.688, "Ru64": 2.717, "Ru61": 2.73, "Ru69": 2.75, "Hf108": 3.569}, "bader_charge": 0.14, "Ru 3d shift, eV": {"r²SCAN": -0.23, "LAK": -0.25, "PBEsol": -0.21}, "parts_of_PBEsol's_shift_eV": {"initial_state": -0.1, "final_state": -0.11}, "Ru 3d binding energy from the Fermi level, less that of gaseous RuO₄ from the vacuum, eV": {"r²SCAN": -15.37, "LAK": -15.49, "PBEsol": -14.79}}, {"atom": "Ru9", "place": "in the electrode's outer plane at interface 2", "bonds_angstrom": {"Ru22": 2.56, "Ru25": 2.578, "Ru26": 2.584, "Ru8": 2.599, "Ru13": 2.657, "Ru5": 2.674, "Ru6": 2.678, "Ru12": 2.728, "Ru10": 2.778}, "bader_charge": 0.06, "Ru 3d shift, eV": {"r²SCAN": -0.42, "LAK": -0.44, "PBEsol": -0.39}, "parts_of_PBEsol's_shift_eV": {"initial_state": -0.28, "final_state": -0.11}, "Ru 3d binding energy from the Fermi level, less that of gaseous RuO₄ from the vacuum, eV": {"r²SCAN": -15.56, "LAK": -15.68, "PBEsol": -14.97}}, {"atom": "Ru43", "place": "4.2 Å into the electrode from the electrode's outer plane at interface 2", "bonds_angstrom": {"Ru26": 2.644, "Ru59": 2.664, "Ru29": 2.669, "Ru60": 2.675, "Ru56": 2.682, "Ru42": 2.684, "Ru32": 2.685, "Ru44": 2.689, "Ru31": 2.689, "Ru30": 2.689, "Ru39": 2.699, "Ru40": 2.706}, "bader_charge": -0.01, "Ru 3d shift, eV": {"r²SCAN": 0.0, "LAK": -0.01, "PBEsol": 0.0}, "parts_of_PBEsol's_shift_eV": {"initial_state": 0.0, "final_state": 0.0}, "Ru 3d binding energy from the Fermi level, less that of gaseous RuO₄ from the vacuum, eV": {"r²SCAN": -15.14, "LAK": -15.25, "PBEsol": -14.58}}], "agreement_of_the_functionals_on_those_shifts": {"margin": 0.1, "all methods": {"on_each_atom's_sign": {"agree": 4, "disagree": 0, "too_close_to_tell": 1}, "on_each_pair's_order": {"agree": 8, "disagree": 0, "too_close_to_tell": 2}}, "LAK against r²SCAN": {"on_each_atom's_sign": {"agree": 4, "disagree": 0, "too_close_to_tell": 1}, "on_each_pair's_order": {"agree": 8, "disagree": 0, "too_close_to_tell": 2}, "mean_difference": -0.014, "mean_absolute_difference_as_percent_of_the_mean_size": 4.5, "mean_absolute_difference_in_changes_between_atoms_as_percent_of_their_mean_size": 2.5}, "PBEsol against r²SCAN": {"on_each_atom's_sign": {"agree": 4, "disagree": 0, "too_close_to_tell": 1}, "on_each_pair's_order": {"agree": 8, "disagree": 0, "too_close_to_tell": 2}, "mean_difference": 0.022, "mean_absolute_difference_as_percent_of_the_mean_size": 7.1, "mean_absolute_difference_in_changes_between_atoms_as_percent_of_their_mean_size": 7.4}}, "PBEsol's initial-state shifts of all the Ru atoms, with no hole": [{"layer": "electrode", "bonded_to": "nine Ru, one Hf and one O", "atoms": 1, "mean_eV": -0.1}, {"layer": "electrode", "bonded_to": "nine Ru and one Hf", "atoms": 10, "mean_eV": -0.41, "range_eV": [-0.51, -0.29]}, {"layer": "electrode", "bonded_to": "nine Ru and one O", "atoms": 15, "mean_eV": -0.13, "range_eV": [-0.33, 0.02]}, {"layer": "electrode", "bonded_to": "nine Ru", "atoms": 4, "mean_eV": -0.28, "range_eV": [-0.32, -0.26]}, {"layer": "electrode", "bonded_to": "twelve Ru", "atoms": 45, "mean_eV": 0.06, "range_eV": [-0.04, 0.2]}], "median minutes for one hole on 32 CPUs, with each functional starting from the last one's orbitals": {"PBEsol": 41.0, "r²SCAN": 9.4, "LAK": 25.3}, "run_times": ["single points of the ground state in VASP, in PBEsol, then r²SCAN, then LAK (204 atoms): 3,371 s on 32 vCPUs (AMD EPYC).", "single points with a core hole in VASP, in PBEsol, then r²SCAN, then LAK, 5 runs (204 atoms): 2,661 to 5,125 s each on 32 vCPUs (AMD EPYC, Intel Xeon)."]}